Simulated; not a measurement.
{"formula": "CsCaAs", "space_group": "P4/nmm", "property": "relaxed structure and formation energy", "method": {"name": "r²SCAN+rVV10", "program": "dft"}, "notes": ["A learned potential took the relaxation's first steps, and DFT finished it. No distortion of lower symmetry was looked for, except any that an order of spins or orbitals brings, so the crystal may be unstable against one.", "The hull is built from a list of measured and predicted phases of these elements, in the same method. Most of those were relaxed by a learned potential and then loosely by DFT, which in a few left the potential's cell as it was.", "The formation energy is relative to bcc Cs, fcc Ca and grey As.", "Our list of phases has no other structure of this formula, so none was compared.", "The gap in r²SCAN+rVV10 is typically 20 to 30% too narrow, by our tests."], "structure": {"origin_choice": 2, "cell": {"a": 5.147, "c": 8.211}, "sites": [["Cs", "2c", 0.25, 0.25, 0.374], ["Ca", "2a", 0.75, 0.25, 0], ["As", "2c", 0.25, 0.25, 0.822]], "relaxed_in": "r²SCAN+rVV10", "before_relaxation": {"source": "a calculated one, made by putting other elements into a structure from the Materials Project or the Crystallography Open Database and relaxing it with the learned potential PET-OMat", "space_group": "P4/nmm", "origin_choice": 2, "cell": {"a": 5.217, "c": 8.363}, "sites": [["Cs", "2c", 0.25, 0.25, 0.3697], ["Ca", "2a", 0.75, 0.25, 0], ["As", "2c", 0.25, 0.25, 0.8243]]}}, "values": {"formation_energy_eV_per_atom": -1.081, "energy_above_hull_meV_per_atom": 0, "cohesive_energy_eV_per_atom": 3.1, "band_gap_eV": 1.91, "gap_is_direct": false, "least_direct_gap_eV": 2.1, "density_g_per_cm3": 3.78, "volume_Å3_per_atom": 36.26, "magnetic_order": "none", "dimensions_of_bonding": 3, "is_polar": false, "nearest_neighbours_Å": {"Ca–As": 2.96, "Cs–As": 3.68}, "neighbours": {"Cs": "5 As (1 at 3.68 and 4 at 3.98 Å) [CsAs₅ square pyramid; 1 more As at 4.53 Å]", "Ca": "4 As at 2.96 Å [CaAs₄ tetrahedron, angles 104 to 121°]", "As": "4 Ca at 2.96 Å and 5 Cs (1 at 3.68 and 4 at 3.98 Å)"}, "shortest_distances_of_other_pairs_Å": {"Ca–Ca": 3.64}, "lowest_mixture_of_other_formulas": [{"formula": "Ca3As2", "space_group": "Pnma", "share_of_atoms": 0.556, "formation_energy_eV_per_atom": -1.382, "structure_is_from": "our own calculations"}, {"formula": "Cs3As", "space_group": "P6_3cm", "share_of_atoms": 0.444, "formation_energy_eV_per_atom": -0.464, "structure_is_from": "the Materials Project"}], "energy_above_that_mixture_meV_per_atom": -107}, "notes_on_the_results": {"notes": ["Through its 4 As, Ca shares edges with 4 Ca, and corners with 4 Ca (Ca–As–Ca 121°). That count leaves out Cs.", "The relaxed crystal is itself among the listed phases, one built by analogy with a form of RbCaAs.", "No moments survive from a start with parallel spins.", "The band gap is indirect, from M to Γ. The least direct gap lies at Γ."], "on_the_method": {"known_error": "On compounds with a large volume per atom in our tests, it missed measured formation enthalpies by 0.06 eV per atom and volumes by 1.7% on average. Its competing phases and elements may have used any of our builds. Put on one zero, their energies agreed within 0.13 meV per atom in nine of ten, but about one magnetic run in fifty ended in another state."}}, "run_times": {"relaxation_and_ground_state": ["The learned potential PET-MAD, first guess at the structure, which DFT may not use (6 atoms): 9 s on 4 vCPUs (AMD EPYC).", "r²SCAN+rVV10 single point (6 atoms, 75 k-points, spin-polarised): 10 s on 4 vCPUs (Intel Xeon).", "r²SCAN+rVV10 relaxation (6 atoms, 75 k-points, 6 steps): 13 s on 4 vCPUs (Intel Xeon).", "r²SCAN+rVV10 relaxation (6 atoms, 245 k-points, 4 steps): 4 s on 16 vCPUs (AMD EPYC).", "r²SCAN+rVV10 single point with band energies, 2 runs (6 atoms, 75 k-points): 8 s (bands at 16 k-points) and 10 s (bands at 40 k-points) on 4 vCPUs (Intel Xeon).", "Together these used 4.4 vCPU-minutes."]}}